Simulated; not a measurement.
{"formula": "InCl", "space_group": "P2_13", "property": "a calculation that gave no result", "of": "a U for most anions' p and metals' d shells, and the gap", "method": {"name": "ACBN0, starting from the crystal as relaxed in r²SCAN+rVV10", "program": "Octopus 16.4", "in_general": "ACBN0 gives most anions' p shells and most metals' filled or filling d shells a U, from their Hartree–Fock energy, self-consistently in PBEsol without spin–orbit coupling. Its orbitals aren't orthogonalised, which can change gaps by 1 eV. A magnet starts from its ground state's order, and its orbitals' states aren't searched. On 67 crystals, four magnetic, our tests missed measured gaps by 0.5 eV on average, and by up to 2.4. Our own scripts read the gaps from them."}, "notes": ["Its times may leave out other runs that it had begun."], "structure": {"cell": {"a": 12.148}, "sites": [["In", "4a", 0.0337, 0.0337, 0.0337], ["In", "4a", 0.4642, 0.4642, 0.4642], ["In", "12b", 0.0318, 0.7488, 0.7832], ["In", "12b", 0.0287, 0.7517, 0.285], ["Cl", "4a", 0.2068, 0.2068, 0.2068], ["Cl", "4a", 0.8025, 0.8025, 0.8025], ["Cl", "12b", -0.0055, 0.3041, 0.9433], ["Cl", "12b", 0.0156, 0.3054, 0.4393]], "relaxed_in": "r²SCAN+rVV10", "starting_structure": "a measured one from the Crystallography Open Database"}, "notes_on_the_results": {"notes": ["It was stopped before it finished."]}, "run_times": {"this_calculation": ["Octopus, PBEsol ACBN0 self-consistent DFT+U ground state, unfinished (64 atoms, 2×2×2 k-mesh, 72×72×72 real-space grid): 1.7 h on 60 vCPUs (Intel Xeon)."]}}